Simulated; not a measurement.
{"property": "core-level binding energies and their shifts (XPS)", "surface": "bare bixbyite In₂O₃(111)", "species": "SiCl4 (silicon tetrachloride), after a reaction on the surface. It is split into Cl3Si (bonded to the surface's O) and Cl (bonded to the surface's In). Within the adsorbate 1 Si–Cl bond opened.", "structure_from": "r²SCAN+rVV10 in our DFT code relaxed it, after a search with a learned potential. That search was for the whole adsorbate and met this product on the way, so other products may lie lower, and the barrier to it wasn't calculated. In that functional it lies at -3.28 eV from the clean slab and the free adsorbate.", "series": ["Core levels of the products of the adsorption of the chlorosilanes on bare bixbyite In₂O₃(111), changing the number of Cl", "Core levels of the products of the adsorption of the methylchlorosilanes on bare bixbyite In₂O₃(111), changing the number of Cl", "Core levels of the products of the adsorption of the compounds SiX4 on bare bixbyite In₂O₃(111), changing the ligands", "Core levels of the products of the adsorption of the compounds MCl4 on bare bixbyite In₂O₃(111), changing the central atom M", "Core levels of the products of the adsorption of SiCl4 on bare oxides, changing the oxide", "Core levels of the products of the adsorption of SiCl4 on bixbyite In₂O₃(111), changing how the surface is ended"], "slab": "The slab was cut from the bulk crystal, with 3 trilayers, of which the lowest is held. Its back is bare and relaxed. Here its cell has 72 O, 48 In, Si and 4 Cl in all, on 1.78 nm², which makes 0.56 of the added species per nm².", "definition": "A binding energy is the energy that takes one electron out of that atom's core shell, with the other electrons relaxed and the nuclei held, as in the main line of an X-ray photoelectron spectrum (XPS). It counts from the clean face's vacuum level, with the substrate's own lines held where they are on the clean face, as spectra are aligned in practice. A measured spectrum counts from the sample's Fermi level, and so lies several eV lower, so it's the distances between the lines here, the substrate's included, that compare with one. A shift is this line less the other, so that a positive one is a higher binding energy. Its initial-state part is the change in the depth of the shell's Kohn–Sham level without a hole, and its final-state part is the rest, which is negative where the hole is better screened. Satellites, multiplets and vibrations are left out.", "method": "Plane-wave PAW DFT in VASP 6.6.1, in r²SCAN, HSE06 and PBEsol, all on that one structure, with a cutoff of 450 eV, real-space projectors, Gaussian smearing of 0.05 eV, the Γ point, and the Coulomb kernel cut off across the vacuum. The PAW files are O, In_d, Si_GW and Cl_GW. Each energy is the difference of two self-consistent total energies, with and without the hole (ΔSCF). The hole is spherical and has no spin, and the rest of the core is frozen. The runs have no spin. The electron leaves the slab. Our own classical correction turns the thin slab, with a hole in every cell, into a thick solid with one hole. It treats the hole as a charge in a layered dielectric (after Komsa and Pasquarello, Phys. Rev. Lett. 110, 095505, 2013), whose permittivity is the slab's own answer to a field in r²SCAN. With a hole the bands' fillings are held, with few or no empty bands, so VASP's warnings of too few bands and of their order are expected. The energy is minimised until a step gains under 3 meV, or for at most 16 steps (twice, if those still gain over 30), in PBEsol from the ground state's orbitals, and then in each other functional from the last one's. That aims at the state which grows out of the ground state, though where the hole pulls an empty level down, electrons can drift into it. Charges are Bader's, from critic2, and count the hole's own. They're only a rough guide to a shift, since a hole makes its atom's basin swell, and the border between two atoms of one element moves easily. So a species' gain of Bader electrons overstates what the hole draws from the slab, most of all where its atom is bonded to the surface. A bond here is a distance within about 0.4 Å of the sum of two covalent radii.", "scale": "The calculation gives only differences, so each functional is made to match one measured line of each element, which no shift depends on: Si 2p3/2 at 107.1 eV in SiH4 gas (our estimate from the 107.3 eV that Ozaki et al., 2016 give for Si 2p, which we take for the doublet's centre); Cl 2p3/2 at 207.39 eV in HCl gas (as given by Beach, 1985); In 3d5/2 at 443.9 eV from the Fermi level in indium (as given by the X-Ray Data Booklet), with HSE06 made to match r²SCAN on InMe3 gas instead; O 1s at 539.9 eV in H2O gas (as given by Ozaki et al., 2016). ", "known_errors": "Our lab check was on OH, water and small molecules on oxides, half of them on TiO₂. r²SCAN missed 14 measured shifts between two lines of one element in one sample by 0.30 eV on average, or 11% of their mean size (HSE06 by 0.31 eV and PBEsol by 0.29 eV), and by 1.1 at most, and had the right sign in 14 of the 14 of 0.2 eV or more. It missed 4 distances between lines of unlike elements by 0.34 eV on average, or 0.16% (HSE06 by 0.26 eV and PBEsol by 0.53 eV), and by 0.5 at most. That met our own marks. It had no case like this one, with such a species on this sort of substrate, so these values' errors may be larger. The scale of In is set in a metallic crystal, and carries over to other materials less well. On such scales r²SCAN's binding energies of gases were off from measurements by -0.1 to +0.1 eV for Sn, -1.2 to -0.3 eV for Ti, -1.1 to -0.3 eV for Cr, +0.3 to +0.4 eV for Fe and +0.2 to +0.9 eV for Co (at most 0.3%), and no other element was tested. A distance between such a line and another element's has that error too, and shifts between like compounds should be surer. On the molecules by which we chose the PAW files, r²SCAN's shifts differed on average from those of all-electron PySCF, whose whole core relaxes, by 0.18 eV for Si (7%; 6 molecules; 0.11 eV in the final-state part alone), 0.09 eV for Cl (3%; 7 molecules; 0.03 eV in the final-state part alone), 0.04 eV for In (2%; 3 molecules; 0.08 eV in the final-state part alone) and 0.03 eV for O (2%; 8 molecules; 0.05 eV in the final-state part alone). In tests on a few insulators and semiconductors, a line moved by 0.03 eV on average and 0.16 at most with the holes twice as far apart, at the same coverage (21 holes, in PBEsol); by 0.03 eV on average and 0.10 at most with a thicker slab (9 holes, in PBEsol); by 0.01 eV on average and 0.08 at most with a finer k-mesh (15 holes, in PBEsol); by 0.03 eV on average and 0.13 at most with a cutoff of 600 eV and exact projectors (9 holes, in r²SCAN). Between our thin slabs of one compound, the distance of the substrate's own lines from each other varies by up to about 0.4 eV (0.7 in SrTiO₃). No shift of a surface species from a free molecule was checked against measurements, and such a one also has the error of the face's vacuum level. The lines are for this coverage, and include the field of the species in the other cells. In three PBEsol tests outside metals, a quarter of the coverage moved a line by 0.14 to 0.37 eV, or 14 to 27% of the species' change to the vacuum level. A line also depends on its structure: bonds 0.02 Å shorter moved one molecule's Hf 4f by 0.22 eV.", "substrate": {"about": "Its own lines are of a hole on one atom near the clean slab's middle, which is only 4 Å under its outermost atoms, moved by their initial-state shifts to the mean of that element's atoms there.", "binding_energy_eV": {"In 3d5/2": {"r²SCAN": 449.37, "HSE06": 449.38, "PBEsol": 449.3}, "O 1s": {"r²SCAN": 534.94, "HSE06": 534.9, "PBEsol": 535.11}}, "standard_deviation_of_those_atoms'_levels_in_r²SCAN_eV": {"In": 0.1, "O": 0.14}, "electronic_permittivity_in_the_slab's_middle_in_r²SCAN": 4.5, "change_of_the_vacuum_level_from_the_clean_face's_in_r²SCAN_eV": 0.1}, "lines": [{"line": "Si 2p3/2", "atom": "Si1", "which_is": "Si in Cl3Si, bonded to 3 Cl, and to O of the surface", "atoms_like_it_with_itself": 1, "bond_lengths_ang": {"Cl": [2.01, 2.01, 2.1], "surface O": [1.6]}, "height_over_the_clean_face's_outermost_heavy_atom_ang": 1.7, "binding_energy_eV": {"r²SCAN": 108.83, "HSE06": 108.9, "PBEsol": 108.57}, "shifts": [{"from": "free SiCl4's Si bonded to 4 Cl", "eV": {"r²SCAN": -1.37, "HSE06": -1.38, "PBEsol": -1.42}, "initial-state_part_in_r²SCAN_eV": -0.34, "final-state_part_in_r²SCAN_eV": -1.03}], "in_r²SCAN": {"bader_charge_without_and_with_the_hole_e": [2.98, 2.63], "species'_gain_of_bader_electrons_with_the_hole": 0.3, "correction_for_the_hole's_images_already_included_eV": 2.01}}, {"line": "Cl 2p3/2", "atom": "Cl2", "which_is": "Cl, bonded to 2 In of the surface", "atoms_like_it_with_itself": 1, "bond_lengths_ang": {"surface In": [2.67, 2.7]}, "height_over_the_clean_face's_outermost_heavy_atom_ang": 0.9, "binding_energy_eV": {"r²SCAN": 203.36, "HSE06": 203.32, "PBEsol": 203.39}, "shifts": [{"from": "free SiCl4's Cl bonded to Si", "eV": {"r²SCAN": -3.36, "HSE06": -3.4, "PBEsol": -3.31}, "initial-state_part_in_r²SCAN_eV": -1.47, "final-state_part_in_r²SCAN_eV": -1.89}], "in_r²SCAN": {"bader_charge_without_and_with_the_hole_e": [-0.67, 0.03], "species'_gain_of_bader_electrons_with_the_hole": 0.28, "correction_for_the_hole's_images_already_included_eV": 1.81}}, {"line": "Cl 2p3/2", "atom": "Cl3", "which_is": "Cl in Cl3Si, bonded to Si", "atoms_like_it_with_itself": 2, "bond_lengths_ang": {"Si": [2.01]}, "height_over_the_clean_face's_outermost_heavy_atom_ang": 2.9, "binding_energy_eV": {"r²SCAN": 205.71, "HSE06": 205.71, "PBEsol": 205.65}, "shifts": [{"from": "free SiCl4's Cl bonded to Si", "eV": {"r²SCAN": -1.0, "HSE06": -1.01, "PBEsol": -1.04}, "initial-state_part_in_r²SCAN_eV": -0.03, "final-state_part_in_r²SCAN_eV": -0.97}], "in_r²SCAN": {"bader_charge_without_and_with_the_hole_e": [-0.72, 0.05], "species'_gain_of_bader_electrons_with_the_hole": 0.13, "range_of_the_like_atoms'_initial-state_shifts_from_this_one_eV": [0.0, 0.06], "correction_for_the_hole's_images_already_included_eV": 2.12}}, {"line": "Cl 2p3/2", "atom": "Cl4", "which_is": "Cl in Cl3Si, bonded to Si", "atoms_like_it_with_itself": 1, "bond_lengths_ang": {"Si": [2.1]}, "height_over_the_clean_face's_outermost_heavy_atom_ang": 1.6, "binding_energy_eV": {"r²SCAN": 205.83, "HSE06": 205.83, "PBEsol": 205.7}, "shifts": [{"from": "free SiCl4's Cl bonded to Si", "eV": {"r²SCAN": -0.89, "HSE06": -0.89, "PBEsol": -0.99}, "initial-state_part_in_r²SCAN_eV": 0.48, "final-state_part_in_r²SCAN_eV": -1.37}], "in_r²SCAN": {"bader_charge_without_and_with_the_hole_e": [-0.75, -0.01], "species'_gain_of_bader_electrons_with_the_hole": 0.15, "correction_for_the_hole's_images_already_included_eV": 1.98}}, {"line": "In 3d5/2", "atom": "In5", "which_is": "surface In bonded to 5 O, and to Cl of the species", "atoms_like_it_with_itself": 2, "bond_lengths_ang": {"O": [2.13, 2.17, 2.17, 2.18, 2.32], "species Cl": [2.7]}, "height_over_the_clean_face's_outermost_heavy_atom_ang": -0.8, "binding_energy_eV": {"r²SCAN": 449.34, "HSE06": 449.34, "PBEsol": 449.28}, "shifts": [{"from": "the substrate's own line", "eV": {"r²SCAN": -0.03, "HSE06": -0.05, "PBEsol": -0.02}, "initial-state_part_in_r²SCAN_eV": -0.14, "final-state_part_in_r²SCAN_eV": 0.11}], "in_r²SCAN": {"bader_charge_without_and_with_the_hole_e": [1.9, 2.31], "range_of_the_like_atoms'_initial-state_shifts_from_this_one_eV": [0.0, 0.24], "correction_for_the_hole's_images_already_included_eV": 1.7}}, {"line": "O 1s", "atom": "O6", "which_is": "surface O bonded to 2 In, and to Si of the species", "atoms_like_it_with_itself": 1, "bond_lengths_ang": {"In": [2.35, 2.36], "species Si": [1.6]}, "height_over_the_clean_face's_outermost_heavy_atom_ang": 0.2, "binding_energy_eV": {"r²SCAN": 536.82, "HSE06": 536.79, "PBEsol": 536.84}, "shifts": [{"from": "the substrate's own line", "eV": {"r²SCAN": 1.88, "HSE06": 1.88, "PBEsol": 1.73}, "initial-state_part_in_r²SCAN_eV": 1.07, "final-state_part_in_r²SCAN_eV": 0.81}], "in_r²SCAN": {"bader_charge_without_and_with_the_hole_e": [-1.5, -0.9], "correction_for_the_hole's_images_already_included_eV": 1.87}}], "agreement_of_the_functionals": {"shifts_whose_sign_they_agree_on": 5, "shifts_whose_sign_they_disagree_on": 0, "other_shifts_within_0.1_eV_of_zero_in_one_or_more": 1, "their_mean_span": "0.08 eV, or 5% of the shifts' mean size"}, "clean_face's_top_atoms'_binding_energies_in_r²SCAN_eV": ["O bonded to 3 In, 0.0 Å deep: 534.11", "In bonded to 6 O, 0.8 Å deep: 448.85", "In bonded to 6 O, 1.1 Å deep: 449.18", "In bonded to 5 O, 0.9 Å deep: 449.55", "O bonded to 4 In, 1.8 Å deep: 534.76", "O bonded to 3 In, 0.4 Å deep: 534.51", "O bonded to 3 In, 0.5 Å deep: 534.94"], "structure": {"about": "In Å, with z along the outward normal. The atoms with lines are numbered, and the rest of the species and the slab's nearest atoms follow.", "cell_ang": [[14.324, 0.0, 0.0], [-7.162, 12.405, 0.0], [0.0, 0.0, 21.0]], "atoms": ["Si1 0.00 0.00 0.00", "Cl2 -5.57 -3.18 -0.86", "Cl3 1.00 -1.32 1.13", "Cl4 1.19 1.73 -0.16", "In5 -3.62 -2.30 -2.52", "O6 -0.17 -0.47 -1.52", "Cl -1.74 0.53 0.86", "O -1.97 -3.40 -1.74", "O -3.89 -4.17 -3.60", "O -5.47 -1.68 -3.48", "O -3.69 -0.18 -2.06", "O -1.84 -1.45 -3.73", "In 1.64 0.34 -2.79", "In -0.27 -2.54 -2.64", "In -1.93 0.56 -2.95", "In -7.35 -2.44 -2.71", "O 0.03 1.48 -3.53", "O 1.31 -1.50 -3.77", "O -7.08 -4.65 -3.24", "In -5.31 -5.71 -3.02", "In -2.06 -5.26 -2.84", "In -5.62 0.42 -2.62", "O 1.44 -3.49 -1.77"]}, "run_times": ["the ground state of a slab in VASP, in PBEsol and then r²SCAN and then HSE06, with its answer to a field (125 atoms): 4,249 s on 16 vCPUs (AMD EPYC).", "a core hole of a slab in VASP, in PBEsol and then r²SCAN and then HSE06, 6 runs (125 atoms): 2,144 to 3,911 s each on 16 vCPUs (AMD EPYC, Intel Xeon)."]}